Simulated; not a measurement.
{"formula": "Y2Fe3Si5", "space_group": "Ibam", "property": "relaxed structure and formation energy", "method": {"name": "r²SCAN", "program": "dft", "known_error": "On magnetic metals in our tests, it missed measured formation enthalpies by 0.08 eV per atom and volumes by 2% on average. Its competing phases and elements may have used any of our builds. Put on one zero, their energies agreed within 0.13 meV per atom in nine of ten, but about one magnetic run in fifty ended in another state."}, "notes": ["A learned potential took the relaxation's first steps, and DFT finished it. No distortion of lower symmetry was looked for, except any that an order of spins or orbitals brings, so the crystal may be unstable against one.", "The hull is built from a list of measured and predicted phases of these elements, in the same method. Most of those were relaxed by a learned potential and then loosely by DFT, which in a few left the potential's cell as it was.", "In our tests the cohesive energies of 22 transition metals missed by 0.4 eV per atom on average, and a compound carries its elements' errors in proportion.", "A label such as Fe1 counts that element's sites, in the structure's order.", "The formation energy is relative to hcp Y (ferromagnetic in r²SCAN, unlike the real metal; the moments lower that metal by about 40 meV per Y atom), ferromagnetic bcc Fe and diamond Si.", "r²SCAN puts the magnetic metals Cr, Fe and Co too low in energy beside many of their compounds, so one that has been made can seem unstable, most of all where that element is among its competing phases. In our tests, the formation energies of CoSb, Co₂P, Zr₂Co, HfCo₂, FeGe, FeSi and Cr₃Si lay about 0.1 to 0.2 eV per atom above measured ones, but those of Pt's alloys with Cr or Fe (CrPt₃, FePt, FePt₃ and Fe₃Pt) lay about as far below.", "r²SCAN can give a metal moments that are too large, or that the real one lacks, and can choose the wrong order."], "caution": "Some of these results are doubtful; see the notes after them.", "structure": {"cell": {"a": 9.419, "b": 11.824, "c": 5.389}, "sites": [["Y", "8j", 0.232, 0.3638, 0], ["Fe", "4a", 0, 0, 0.25], ["Fe", "8j", 0.089, 0.6428, 0], ["Si", "4b", 0.5, 0, 0.25], ["Si", "8g", 0, 0.2137, 0.25], ["Si", "8j", 0.1725, 0.1002, 0]], "relaxed_in": "r²SCAN", "before_relaxation": {"source": "a guess, made by putting other elements into another crystal's structure, and relaxing or resizing it with learned potentials", "space_group": "Ibam", "cell": {"a": 9.328, "b": 11.603, "c": 5.404}, "sites": [["Y", "8j", 0.231, 0.3633, 0], ["Fe", "4a", 0, 0, 0.25], ["Fe", "8j", 0.0945, 0.6439, 0], ["Si", "4b", 0.5, 0, 0.25], ["Si", "8g", 0, 0.2132, 0.25], ["Si", "8j", 0.1656, 0.0935, 0]]}}, "values": {"formation_energy_eV_per_atom": -0.554, "energy_above_hull_meV_per_atom": 9, "cohesive_energy_eV_per_atom": 5.11, "band_gap_eV": 0.0, "states_at_fermi_level_per_eV_per_atom": 0.29, "unenhanced_sommerfeld_coefficient_mJ_per_K2_per_mol_of_atoms": 0.69, "density_g_per_cm3": 5.38, "volume_Å3_per_atom": 15.01, "magnetic_order": "antiferromagnetic", "kind_of_order_is_decided_in_this_method": true, "net_moment_μB_per_formula_unit": 0.0, "dimensions_of_bonding": 3, "is_polar": false, "nearest_neighbours_Å": {"Fe–Si": 2.3, "Y–Si": 2.87}, "neighbours": {"Y": "10 Si at 2.87 to 3.17 Å and 6 Fe at 3.01 to 3.28 Å", "Fe1": "6 Si (4 at 2.42 and 2 at 2.53 Å), 2 Fe at 2.69 Å and 4 Y at 3.28 Å", "Fe2": "5 Si (1 at 2.30 and 4 at 2.32 Å) and 4 Y (2 at 3.01, 1 at 3.02 and 1 at 3.11 Å)", "Si1": "4 Fe at 2.32 Å, 2 Si at 2.69 Å and 4 Y at 3.03 Å", "Si2": "3 Fe (2 at 2.32 and 1 at 2.53 Å), 4 Si (2 at 2.50 and 2 at 2.69 Å) and 4 Y (2 at 3.00 and 2 at 3.12 Å)", "Si3": "3 Fe (1 at 2.30 and 2 at 2.42 Å), 2 Si at 2.50 Å and 4 Y (2 at 2.87, 1 at 2.94 and 1 at 3.17 Å)"}, "shortest_distances_of_other_pairs_Å": {"Y–Y": 3.82}, "lowest_mixture_of_other_formulas": [{"formula": "YFeSi2", "space_group": "P2_1/m", "share_of_atoms": 0.6, "formation_energy_eV_per_atom": -0.625, "structure_is_by_analogy": true}, {"formula": "YFe2Si2", "space_group": "I4/mmm", "share_of_atoms": 0.25, "formation_energy_eV_per_atom": -0.578, "structure_is_from": "the Materials Project"}, {"formula": "FeSi2", "space_group": "Cmce", "share_of_atoms": 0.15, "formation_energy_eV_per_atom": -0.284, "structure_is_from": "the Materials Project"}], "energy_above_that_mixture_meV_per_atom": 9}, "measured": ["Measured on Fe3Si5Y2 (tP40 (Fe3Sc2Si5 type), P4/mnc): band gap 0 eV (a metal, no gap)."], "notes_on_the_results": {"notes": ["The states at the Fermi level are averaged over about 0.1 eV. Its bands overlap so little that this average may be what gives it most of them, so they and the Sommerfeld coefficient are only rough.", "Another structure of this formula, one from the Materials Project in space group P4/mnc, lies 2 meV per atom below the crystal, which counts as a tie, and its volume is about 3% smaller.", "In its magnetic order, a distortion strains the crystal by up to 0.2% and shifts atoms by up to 0.02 Å, which is averaged out in the structure that is given.", "It has no gap, as the valence and conduction bands overlap, by at least 0.13 eV."]}, "run_times": {"relaxation_and_ground_state": ["The learned potential PET-OMat, first guess at the structure, which DFT may not use (20 atoms): 9 s on 4 vCPUs (AMD EPYC).", "r²SCAN single point, 2 runs (20 atoms): 25 s (135 k-points, light settings) and 34 s (45 k-points, spin-polarised) on 4 vCPUs (Intel Xeon).", "r²SCAN single point, 34 runs (spin-polarised): from 8 s (20 atoms, 135 k-points, light settings) to 2.7 min (40 atoms, 72 k-points, light settings) on 16 vCPUs, summing to 19 min.", "r²SCAN relaxation, 7 runs (spin-polarised): from 19 s (20 atoms, 144 k-points, 6 steps) to 79 s (40 atoms, 72 k-points, 6 steps) on 16 vCPUs (AMD EPYC), summing to 5.1 min.", "r²SCAN single point (20 atoms, 135 k-points, spin-polarised, light settings): 2.7 min on 16 vCPUs (AMD EPYC).", "r²SCAN single point with band energies, 3 runs (40 atoms, 180 k-points, spin-polarised): from 95 s (bands at 51 k-points) to 2.3 min (bands at 132 k-points) on 16 vCPUs (AMD EPYC), summing to 6.1 min.", "Together these used 8.9 vCPU-hours."]}}